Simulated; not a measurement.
{"formula": "CaV2O6", "space_group": "C2/m", "property": "relaxed structure and ground state", "method": {"name": "PBE+D3", "program": "dft", "in_general": "The crystal is relaxed with density functional theory in a plane-wave PAW code, using PBE+D3, with spin. That is PBE, a GGA functional, with the D3(BJ) correction for dispersion forces. DFT starts from a learned potential's guess (PET-MAD or PET-OMat) where that lies near the starting structure, and from the starting structure too where the guess goes far. A few collinear magnetic orders are tried wherever a moment survives, and the relaxation keeps the starting symmetry unless such an order lowers it. All this is at 0 K, for perfectly ordered crystals, without zero-point energy, spin–orbit coupling or a Hubbard U."}, "structure": {"cell": {"a": 9.937, "b": 3.645, "c": 7.154, "beta": 104.37}, "sites": [["Ca", "2a", 0, 0, 0], ["V", "4i", 0.2301, 0, 0.6691], ["O", "4i", 0.079, 0, 0.7209], ["O", "4i", 0.2534, 0, 0.399], ["O", "4i", 0.3549, 0, 0.8775]], "relaxed_in": "PBE+D3", "starting_structure": "a calculated one from the Materials Project", "before_relaxation": {"space_group": "C2/m", "cell": {"a": 10.053, "b": 3.643, "c": 7.138, "beta": 104.05}, "sites": [["Ca", "2a", 0, 0, 0], ["V", "4i", 0.2327, 0, 0.6695], ["O", "4i", 0.0832, 0, 0.723], ["O", "4i", 0.2498, 0, 0.3978], ["O", "4i", 0.3567, 0, 0.8769]]}}, "values": {"volume_Å3_per_atom": 13.95, "density_g_per_cm3": 3.15, "formation_energy_eV_per_atom": -2.6, "band_gap_eV": 2.78, "least_direct_gap_eV": 2.78, "magnetic_order": "none"}, "notes_on_the_results": {"notes": ["Relaxed CaV₂O₆: space group C2/m, 9 atoms in the primitive cell, 13.95 Å³ per atom, 3.15 g/cm³", "Neighbours: Ca has 6 O (2 at 2.32 and 4 at 2.35 Å) [CaO₆ octahedron, angles 79 to 101°]. V has 5 O (2 at 1.63 to 1.69 and 3 at 1.90 to 2.00 Å, the nearest two 108° apart). O1 has 1 V at 1.63 Å and 1 Ca at 2.32 Å. O2 has 3 V (2 at 1.90 and 1 at 2.00 Å). O3 has 1 V at 1.69 Å and 2 Ca at 2.35 Å. The shortest V–V distance is 3.13 Å, Ca–V 3.60 Å and Ca–Ca 3.65 Å.", "DFT ends in this structure both from the starting structure and from a learned potential's guess.", "Formation energy: −2.600 eV per atom, from fcc Ca (space group Fm-3m), bcc V (space group Im-3m) and O₂ molecules.", "Magnetism: no moments survive from a start with parallel spins.", "Band gap (PBE+D3): 2.78 eV, direct, at the zone-boundary point k = (1, 0, 0). The conduction bands are as low at the zone-boundary point k = (0.5, 0.5, 0), to within 0.01 eV. Here k is in the reciprocal axes of the conventional cell."]}, "run_times": {"this_calculation": ["PBE+D3 single point, 3 runs (9 atoms): from 12 s (100 k-points, spin-polarised) to 18 s (300 k-points) on 4 vCPUs, summing to 43 s.", "PBE+D3 relaxation, 3 runs (9 atoms): from 4 s (100 k-points, 2 steps) to 14 s (80 k-points, 9 steps) on 4 vCPUs (AMD EPYC), summing to 22 s.", "PBE+D3 single point with band energies, 2 runs (9 atoms, 100 k-points): 4 s (bands at 13 k-points) and 15 s (bands at 153 k-points) on 4 vCPUs.", "s-dftd3, D3 dispersion energies at several volumes (9 atoms): 1 s on 4 vCPUs (AMD EPYC).", "Together these used 5.7 vCPU-minutes."]}}